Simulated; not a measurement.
{"formula": "C24H20N6O2", "space_group": "P-1", "property": "electric field gradients and quadrupole couplings", "method": {"name": "r²SCAN+rVV10", "program": "dft", "known_error": "In our tests on 74 crystals, 83 quadrupole couplings of various elements lay typically 10% from the measured ones, and within 25% four times in five, though small ones can be far off."}, "notes": ["The gradients are for atoms at rest. Vzz is the tensor's principal value of largest size. A coupling is the size of eQVzz/h, for the isotope's tabulated quadrupole moment Q (Stone, IAEA, INDC(NDS)-0833, 2021). A site's number counts its element's sites in the structure's order.", "Our tests had no ²H, and no ¹⁴N in a molecule. Where water or a CH₃, NH₃ or NH₄ group turns, a measured coupling is an average, and can be far smaller."], "caution": "The crystal's structure or ground state is in some doubt; see the notes after the results.", "structure": {"cell": {"a": 7.023, "b": 8.891, "c": 9.116, "alpha": 116.9, "beta": 90.93, "gamma": 109.73}, "sites": [["C", "2i", 0.0351, 0.0684, 0.3885], ["C", "2i", 0.1567, 0.968, 0.5641], ["C", "2i", 0.1556, 0.5376, 0.6998], ["C", "2i", 0.1908, 0.0382, 0.4531], ["C", "2i", 0.1784, 0.4641, 0.8014], ["C", "2i", 0.2466, 0.5787, 0.975], ["C", "2i", 0.2503, 0.3272, 0.0315], ["C", "2i", 0.2523, 0.824, 0.9254], ["C", "2i", 0.2826, 0.5104, 0.0887], ["C", "2i", 0.2824, 0.7632, 0.0359], ["C", "2i", 0.3526, 0.6246, 0.2623], ["C", "2i", 0.3596, 0.3884, 0.2948], ["H", "2i", 0.0609, 0.1192, 0.2995], ["H", "2i", 0.1074, 0.4504, 0.5646], ["H", "2i", 0.1452, 0.319, 0.742], ["H", "2i", 0.1929, 0.2259, 0.8995], ["H", "2i", 0.2545, 0.8483, 0.6645], ["H", "2i", 0.2786, 0.9672, 0.9727], ["H", "2i", 0.3414, 0.0705, 0.4199], ["H", "2i", 0.3377, 0.8619, 0.1679], ["H", "2i", 0.3797, 0.7688, 0.322], ["H", "2i", 0.3977, 0.3415, 0.3783], ["O", "2i", 0.3118, 0.939, 0.6236], ["N", "2i", 0.1921, 0.7146, 0.759], ["N", "2i", 0.2879, 0.2654, 0.1327], ["N", "2i", 0.3911, 0.565, 0.365]], "relaxed_in": "r²SCAN+rVV10", "starting_structure": "a measured one from the Crystallography Open Database"}, "values": {"sites": {"C1": {"Vzz_1e21_V_per_m2": 2.08, "asymmetry": 0.14}, "C2": {"Vzz_1e21_V_per_m2": -3.2, "asymmetry": 0.14}, "C3": {"Vzz_1e21_V_per_m2": 3.13, "asymmetry": 0.62}, "C4": {"Vzz_1e21_V_per_m2": 2.3, "asymmetry": 0.1}, "C5": {"Vzz_1e21_V_per_m2": 2.81, "asymmetry": 0.09}, "C6": {"Vzz_1e21_V_per_m2": 3.24, "asymmetry": 0.41}, "C7": {"Vzz_1e21_V_per_m2": 3.69, "asymmetry": 0.41}, "C8": {"Vzz_1e21_V_per_m2": 3.39, "asymmetry": 0.69}, "C9": {"Vzz_1e21_V_per_m2": 2.52, "asymmetry": 0.46}, "C10": {"Vzz_1e21_V_per_m2": 2.92, "asymmetry": 0.13}, "C11": {"Vzz_1e21_V_per_m2": 3.87, "asymmetry": 0.45}, "C12": {"Vzz_1e21_V_per_m2": 3.42, "asymmetry": 0.74}, "H1": {"Vzz_1e21_V_per_m2": 2.84, "asymmetry": 0.08, "isotope": "2H", "quadrupole_coupling_size_MHz": 0.196, "highest_NQR_line_MHz": 0.151}, "H2": {"Vzz_1e21_V_per_m2": 2.79, "asymmetry": 0.07, "isotope": "2H", "quadrupole_coupling_size_MHz": 0.193, "highest_NQR_line_MHz": 0.148}, "H3": {"Vzz_1e21_V_per_m2": 2.84, "asymmetry": 0.08, "isotope": "2H", "quadrupole_coupling_size_MHz": 0.196, "highest_NQR_line_MHz": 0.151}, "H4": {"Vzz_1e21_V_per_m2": 2.73, "asymmetry": 0.07, "isotope": "2H", "quadrupole_coupling_size_MHz": 0.189, "highest_NQR_line_MHz": 0.145}, "H5": {"Vzz_1e21_V_per_m2": 2.51, "asymmetry": 0.18, "isotope": "2H", "quadrupole_coupling_size_MHz": 0.173, "highest_NQR_line_MHz": 0.138}, "H6": {"Vzz_1e21_V_per_m2": 2.61, "asymmetry": 0.08, "isotope": "2H", "quadrupole_coupling_size_MHz": 0.18, "highest_NQR_line_MHz": 0.139}, "H7": {"Vzz_1e21_V_per_m2": 2.81, "asymmetry": 0.06, "isotope": "2H", "quadrupole_coupling_size_MHz": 0.194, "highest_NQR_line_MHz": 0.149}, "H8": {"Vzz_1e21_V_per_m2": 2.88, "asymmetry": 0.09, "isotope": "2H", "quadrupole_coupling_size_MHz": 0.199, "highest_NQR_line_MHz": 0.154}, "H9": {"Vzz_1e21_V_per_m2": 2.74, "asymmetry": 0.07, "isotope": "2H", "quadrupole_coupling_size_MHz": 0.19, "highest_NQR_line_MHz": 0.145}, "H10": {"Vzz_1e21_V_per_m2": 2.63, "asymmetry": 0.08, "isotope": "2H", "quadrupole_coupling_size_MHz": 0.181, "highest_NQR_line_MHz": 0.14}, "O": {"Vzz_1e21_V_per_m2": 14.9, "asymmetry": 0.73, "isotope": "17O", "quadrupole_coupling_size_MHz": 9.24, "highest_NQR_line_MHz": 2.55}, "N1": {"Vzz_1e21_V_per_m2": -8.41, "asymmetry": 0.27, "Vzz_axis": "at 58° to its shortest bond (to C)", "isotope": "14N", "quadrupole_coupling_size_MHz": 4.15, "highest_NQR_line_MHz": 3.4}, "N2": {"Vzz_1e21_V_per_m2": -9.59, "asymmetry": 0.35, "Vzz_axis": "at 57° to its shortest bond (to C)", "isotope": "14N", "quadrupole_coupling_size_MHz": 4.74, "highest_NQR_line_MHz": 3.97}, "N3": {"Vzz_1e21_V_per_m2": -9.73, "asymmetry": 0.36, "Vzz_axis": "at 57° to its shortest bond (to C)", "isotope": "14N", "quadrupole_coupling_size_MHz": 4.81, "highest_NQR_line_MHz": 4.04}}}, "ground_state": {"method": "r²SCAN+rVV10", "program": "dft", "energy_above_hull_meV_per_atom": 230, "magnetic_order": "none"}, "notes_on_the_results": {"notes": ["By Löwdin's projections, N1's p orbital along the axis of Vzz holds 1.56 electrons, and the two across it 1.17 each on average; N2's p orbital along the axis of Vzz holds 1.62 electrons, and the two across it 1.14 each on average; N3's p orbital along the axis of Vzz holds 1.62 electrons, and the two across it 1.14 each on average. These counts move charge from anions to cations, so they compare only between sites with like neighbours, and to about 0.03 electron. In our tests such counts followed large changes of a gradient, but not always those of about 10%.", "The remaining notes are on the crystal's structure and ground state.", "Its volume ends 8% smaller than in the measured structure from which it began. The calculation leaves out thermal and zero-point expansion.", "In our tests on crystals of molecules, so narrow a gap in r²SCAN+rVV10 was typically 25 to 40% narrower than HSE06's, which may itself be too narrow."]}, "run_times": {"this_property": ["r²SCAN+rVV10 single point with electric field gradients (52 atoms, 96 k-points): 22 s on 16 vCPUs (AMD EPYC).", "r²SCAN+rVV10 single point (52 atoms, 96 k-points): 36 s on 16 vCPUs (AMD EPYC).", "Together these used 15 vCPU-minutes."]}}